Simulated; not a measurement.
{"material": "amorphous Zr₈₉Ta₁₁ oxide", "nominal_atomic_percent": {"O": 67.27, "Ta": 3.6, "Zr": 29.13}, "how_its_cells_were_made": "The learned potential PET-MAD-S 1.6 cooled 6 melts of about 100 atoms (starting temperature 3400 to 3900 K) at 75 to 750 K/ps, with its pressure corrected to DFT's, to 45% of their starting temperature, and then to 300 K in a few ps. VASP, in r²SCAN+rVV10 without spin, then relaxed each glass's atoms and volume at 0 K. Springs kept the hot anions from pairing. So fast a quench leaves more disorder than a real glass has, and the composition may really crystallise or unmix.", "cells": 6, "density": {"method": "The volume that VASP's r²SCAN+rVV10 gave after the learned potential's quench.", "known_error": "It was 4% from the measured density (root mean square) in 45 oxide glasses and dense films.", "g_per_cm3": 5.89}, "thermal_conductivity": {"method": "Calculated by the harmonic theory of Allen and Feldman, in r²SCAN+rVV10 without spin, by our plane-wave PAW DFT code. That relaxed each cell's atoms again at its volume, to 0.003 eV/Å, and found its force constants by perturbation theory, at 500 eV and Γ. They were interpolated to 4×4×4 wavevectors, with the long-ranged forces of the Born charges. A mode's diffusivity sums its couplings to the others by the heat flux, and we gave that sum's delta function a Gaussian's standard deviation of 1.1 to 1.2 meV, which is four spacings of the lower half of the modes. The modes have Bose–Einstein statistics, and the structure is frozen at every temperature. Anharmonicity, the long free paths of sound waves, any electrons' heat and a film's interfaces are left out.", "known_error": "It usually reads low, and it failed its check on films. For about 55 bulk oxide glasses at room temperature, it gave a median 0.8 of the measured value, and 0.65 to 1.1 for eight in ten. About a quarter of those were measured as diffusivities, which we multiplied by our own heat capacities. For 19 oxide and nitride films the median was 0.8 too, but that range was 0.5 to 1.6, and it predicted the changes between one laboratory's films no better than assuming none. In–Zn and In–Ga–Zn oxides read 0.45 to 0.75, and no oxide of Hf or Zr could be checked. Other temperatures are nearly unchecked, and the cold values can be much lower still, as Si₃N₄'s was at 100 K.", "numerical_tests": "In tests on three to fourteen oxide cells each, other k-points, a higher cutoff or HSE06 moved the value at 300 K by under 2%. Twice the atoms moved Al₂O₃'s by 2%, and SiO₂'s by −1 ± 8%. VASP's force constants, with our own sum, agreed within 3% in two cells.", "at_300_k_w_per_m_k": 1.0, "its_standard_error_over_the_cells": 0.02, "by_cell_at_300_k_w_per_m_k": {"1": 1.0, "2": 1.05, "3": 0.993, "4": 0.946, "5": 1.05, "6": 0.962}, "thermal_diffusivity_at_300_k_mm2_per_s": 0.396, "by_temperature_w_per_m_k": {"100 K": 0.468, "150 K": 0.674, "200 K": 0.823, "250 K": 0.927, "300 K": 1.0, "400 K": 1.09, "500 K": 1.14, "600 K": 1.17}}, "minimum_thermal_conductivity": {"method": "Cahill and Pohl's formula, for comparison, with the speeds of sound from Voigt's averages of VASP's r²SCAN+rVV10 elastic constants. For those a learned potential proposed how the ions follow a strain.", "known_error": "For about 75 oxides and nitrides, the value at 300 K was a median 1.0 times the measured one, and 0.7 to 1.6 for eight in ten. Such cells' Young's moduli average about a fifth under the measured ones, so the speeds are probably a tenth low.", "longitudinal_and_transverse_speeds_km_per_s": [5.68, 2.95], "at_300_k_w_per_m_k": 1.0, "at_high_temperature_w_per_m_k": 1.2}, "thermodynamics": {"method": "Our harmonic sums over the same r²SCAN+rVV10 modes of our DFT code, at constant volume.", "known_error": "They weren't checked against measurements. They leave out anharmonicity, expansion, the glass transition and the configurational entropy.", "heat_capacity_j_per_g_k": {"100 K": 0.165, "150 K": 0.26, "200 K": 0.335, "250 K": 0.39, "300 K": 0.429, "400 K": 0.479, "500 K": 0.507, "600 K": 0.524}, "vibrational_entropy_at_300_k_j_per_k_and_mole_of_atoms": 18.8, "zero_point_energy_mev_per_atom": 68.9}, "vibrations": {"method": "Our sums over the same harmonic r²SCAN+rVV10 modes and Allen–Feldman diffusivities of our DFT code, with the cells pooled. A participation ratio is 1 where all atoms share a mode's energy equally.", "known_error": "They weren't checked against measurements. In four cells of various glasses, VASP's wavenumbers agreed within about 5 cm⁻¹ (root mean square). So small a cell describes the lowest band poorly, and overstates a localised mode's participation ratio.", "columns": ["per cent of the modes", "their mean diffusivity in mm²/s", "per cent of the conductivity at 300 K", "their mean participation ratio at Γ", "per cent of the infrared intensity at Γ, by the Born charges of every cell"], "by_wavenumber_per_cm": {"0 to 50": [1.1, 1.129, 4.3, 0.15, 0.1], "50 to 100": [5.3, 0.608, 10.6, 0.25, 0.8], "100 to 150": [8.5, 0.488, 13.5, 0.3, 1.5], "150 to 200": [9.0, 0.451, 12.8, 0.36, 3.5], "200 to 250": [9.2, 0.416, 11.6, 0.42, 7.9], "250 to 300": [9.0, 0.376, 9.9, 0.44, 12.1], "300 to 350": [8.4, 0.334, 7.7, 0.45, 13.4], "350 to 400": [7.8, 0.327, 6.5, 0.41, 16.0], "400 to 450": [7.5, 0.336, 6.0, 0.39, 11.7], "450 to 500": [7.3, 0.316, 5.1, 0.36, 10.8], "500 to 550": [6.7, 0.291, 4.0, 0.32, 7.8], "550 to 600": [5.5, 0.283, 2.8, 0.3, 4.9], "600 to 650": [3.6, 0.26, 1.5, 0.27, 2.9], "650 to 700": [3.4, 0.281, 1.4, 0.29, 1.8], "700 to 750": [3.4, 0.285, 1.3, 0.25, 1.8], "750 to 800": [2.4, 0.212, 0.6, 0.18, 1.4], "800 to 850": [1.1, 0.113, 0.1, 0.08, 0.7], "850 to 900": [0.6, 0.056, 0.0, 0.06, 0.5], "900 to 950": [0.2, 0.015, 0.0, 0.03, 0.2], "950 to 1000": [0.1, 0.102, 0.0, 0.02, 0.1]}}, "dielectric_response": {"method": "Perturbation theory in r²SCAN+rVV10 by our DFT code, on a shifted 2×2×2 mesh, with the ions' part from the harmonic modes at Γ. One soft mode can dominate that part in a cell, so these are medians over every cell.", "known_error": "These weren't themselves checked against measurements. In 356 oxide cells both constants were a median 2% above those of a method in VASP, whose static constant erred by about 25% against measured oxides. That one was 1.6 to 1.8 times too high for five of nine films with much La or Zr, and only 0.4 to 0.6 of the four highest measured constants, those of Nb₂O₅, SrTa₂O₆, LaLuO₃ and a bismuth borate.", "electronic_dielectric_constant": 4.72, "static_dielectric_constant": 25.1, "mean_born_charges_e": {"O": -2.57, "Ta": 5.78, "Zr": 5.22}}, "notes_on_the_results": {"remarks": ["1 of the 6 melts showed Bragg peaks at first, and ended amorphous only when cooled again, faster."]}, "run_times": ["r²SCAN+rVV10 relaxation, perturbation theory with a field and Allen–Feldman sums in our DFT code, 6 runs (97 to 101 atoms): 525 to 721 s each on 16 vCPUs (AMD EPYC)."]}